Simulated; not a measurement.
{"property": "formation energy of a vacancy, by several methods", "host": "NaI", "host_structure": "rock-salt", "defect": "neutral vacancy of I", "charge": 0, "unpaired_electrons": 1, "definition": "The energy to take one atom of I out of the crystal and into half a free I₂ molecule, which each method calculates in a box of 11 Å at Γ, with no empirical correction. The vacancy was relaxed from one slightly shaken start, and no other form or spin was sought. The neutral state needn't be the stable one.", "in_every_method": "The structures are r²SCAN's, in fixed supercells on the host's r²SCAN lattice, and the other methods' values are at those. A method shares the doubts of those that it builds on. There is no zero-point, thermal or spin–orbit term, and the two functionals have no added dispersion term. The number of unpaired electrons is held.", "check_against_measurements": "The measured energies are few and unsure, and were converted to these references. Those of O vacancies are in MgO, SrO, BaO, Cu₂O and ThO₂, where ThO₂'s is of an ionised vacancy, and the methods agree far better with each other than with MgO's, BaO's and ThO₂'s. Those of F centres are in CsCl, CsBr and CsI.", "methods": [{"method": "r²SCAN", "program": "dft", "how": "Plane-wave PAW DFT at 520 eV, in 216 sites. The structures were relaxed with Γ alone, and the value is from single points with one mean-value k-point.", "known_error": "It missed 5 measured O vacancies by 0.98 eV on average (at worst 1.89 too low), and 3 F centres by 0.27.", "formation_energy_eV": 4.02}, {"method": "HSE06", "program": "dft", "how": "r²SCAN's value, plus the change from r²SCAN to HSE06 in self-consistent single points, in 64 sites at 520 eV with one mean-value k-point.", "known_error": "It missed 5 measured O vacancies by 1.25 eV on average (at worst 2.31 too low), and 3 F centres by 0.53.", "formation_energy_eV": 3.74}, {"method": "RPA+ on r²SCAN's orbitals", "program": "dft", "how": "r²SCAN's value, plus the change from r²SCAN to exact exchange with random-phase correlation and a local short-range correction, evaluated once on r²SCAN's orbitals. That is for the whole cell of 64 sites at 500 eV, without the cores' correlation, at the one k-point (½, ½, 0).", "known_error": "It missed 5 measured O vacancies by 0.90 eV on average (at worst 1.82 too low), and 3 F centres by 0.13.", "formation_energy_eV": 4.17, "each_run_with_its_scf": ["13.0 minutes on 32 vCPUs, with 16 GiB", "19.5 minutes on 32 vCPUs, with 21 GiB", "0.5 minutes on 32 vCPUs, with 3 GiB"]}, {"method": "RPA+ on HSE06's orbitals", "program": "dft", "how": "HSE06's value, plus the change from HSE06 to exact exchange with random-phase correlation and a local short-range correction, evaluated once on HSE06's orbitals. That is for the whole cell of 64 sites at 500 eV, without the cores' correlation, at the one k-point (½, ½, 0).", "known_error": "It missed 5 measured O vacancies by 0.86 eV on average (at worst 1.76 too low), and 3 F centres by 0.12.", "formation_energy_eV": 4.18, "each_run_with_its_scf": ["16.6 minutes on 32 vCPUs, with 25 GiB", "26.0 minutes on 32 vCPUs, with 36 GiB", "0.6 minutes on 32 vCPUs, with 4 GiB"]}, {"method": "CCSD(T) embedded in RPA+", "program": "dft", "how": "The value in RPA+ on HSE06's orbitals, plus the change when coupled cluster with singles, doubles and perturbative triples replaces it for 56 electrons on and around 1 I and 6 Na in the perfect crystal, and for the same region with its defect, in the same cell and at the same k-point. It keeps about 8 to 11 virtual natural orbitals for each occupied one, with an MP2 correction for more. The rest of the crystal stays in RPA+. The molecule is wholly in CCSD(T).", "known_error": "It missed 5 measured O vacancies by 0.84 eV on average (at worst 1.71 too low), and 3 F centres by 0.05. More virtual orbitals raised MgO's by 0.03 eV, but a Schottky pair's in NaCl by 0.27. No larger region was tried, and it could move a value by tenths of an eV.", "doubts": ["Some of these results are doubtful; see the notes after them."], "formation_energy_eV": 4.07, "each_run_with_its_scf_and_rpa": ["71.5 minutes on 60 vCPUs, with 53 GiB", "83.5 minutes on 60 vCPUs, with 85 GiB", "0.6 minutes on 32 vCPUs, with 4 GiB", "1.4 minutes on 32 vCPUs, with 7 GiB"], "notes_on_the_results": {"doubts": ["In sodium's salts so few virtual orbitals probably leave it 0.1 to 0.3 eV too low."]}}], "warnings_in_those_runs": {"datasets_by_core": "the datasets of I don't use the default core.", "correlation_precision": "With these settings, the correlated method runs partly below double precision."}, "structures": {"about": "r²SCAN's places in the smaller cell, in Å, of the atoms near the change, in the perfect crystal and then with each defect. A star marks CCSD(T)'s region.", "unit_cell_ang": [[6.461, 0.0, 0.0], [0.0, 6.461, 0.0], [0.0, 0.0, 6.461]], "supercell_ang": [[12.921, 0.0, 0.0], [0.0, 12.921, 0.0], [0.0, 0.0, 12.921]], "atoms": ["I* 0.00 0.00 0.00 → absent", "Na* 0.00 0.00 -3.23 → 0.00 0.00 -3.14", "Na* 3.23 0.00 0.00 → 3.15 0.00 -0.01", "Na* 0.00 3.23 0.00 → 0.00 3.15 0.00", "Na* 0.00 -3.23 0.00 → 0.00 -3.16 0.00", "Na* -3.23 0.00 0.00 → -3.16 0.00 0.00", "Na* 0.00 0.00 3.23 → 0.00 0.00 3.17"]}, "run_times": ["r²SCAN relaxation of the crystal, in the DFT code (8 atoms): 19 s on 16 vCPUs (AMD EPYC).", "r²SCAN relaxation, in the DFT code, 3 runs (2 to 215 atoms): 7 to 228 s each on 16 vCPUs (AMD EPYC).", "r²SCAN single point, in the DFT code, 5 runs (2 to 216 atoms): 6 to 300 s each on 16 vCPUs (AMD EPYC).", "HSE06 single point, in the DFT code, 3 runs (2 to 64 atoms): 10 to 224 s each on 16 vCPUs (AMD EPYC).", "RPA+ single point on r²SCAN's orbitals, in the DFT code, 2 runs (63 to 64 atoms): 780 to 1,171 s each on 32 vCPUs (AMD EPYC).", "RPA+ single point, in the DFT code, 2 runs (2 atoms): 31 to 37 s each on 32 vCPUs (Intel Xeon).", "RPA+ single point on HSE06's orbitals, in the DFT code, 2 runs (63 to 64 atoms): 1,001 to 1,562 s each on 32 vCPUs (AMD EPYC).", "CCSD(T) within RPA+ single point on HSE06's orbitals, in the DFT code, with no result, 2 runs (63 to 64 atoms): 1,114 to 2,690 s each on 32 vCPUs (AMD EPYC).", "CCSD(T) within RPA+ single point on HSE06's orbitals, in the DFT code, 2 runs (63 to 64 atoms): 4,288 to 5,015 s each on 60 vCPUs (Intel Xeon).", "CCSD(T) within RPA+ single point on HSE06's orbitals, in the DFT code, with no result (63 atoms): 1,512 s on 60 vCPUs (AMD EPYC).", "CCSD(T) within RPA+ single point, in the DFT code (2 atoms): 87 s on 32 vCPUs (Intel Xeon)."]}